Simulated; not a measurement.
{"formula": "Sr6Mg7H26", "space_group": "C2/m", "property": "Seebeck coefficient against doping and temperature", "of": {"carriers": "holes"}, "method": {"name": "Boltzmann equation at a constant relaxation time, on r²SCAN's bands with spin–orbit coupling", "program": "The DFT code and BoltzTraP2 26.3.1", "known_error": "In our only tests with gaps over 1 eV in r²SCAN, on three oxides and TiCoSb, whose gaps reach 2.2 eV, it fell short of all 14 measured coefficients, typically by a third. Our checks add no k-points between the lines that a note describes, so a value can occasionally be off by several times what they show, above all where many bands cross near an edge, as in a supercell."}, "notes": ["Each mass is that of one parabolic band with as many holes and the same conductivity or Seebeck coefficient.", "The values without an axis are for grains of all orientations side by side. In so low a symmetry the axes are the conductivity's principal ones, which are found anew at each doping and temperature.", "While one sign of carrier conducts, the coefficient depends on how the relaxation time changes with energy, and not on its length. The second set of values has scattering in proportion to the density of states, which in doped crystals missed measurements by more, nearly always falling short, and sometimes had the wrong sign.", "The highest power factor is sought among the dopings of 10¹⁷ to 10²¹ per cm³ that give the coefficient the carriers' own sign, and leave the Fermi level within 0.5 eV of the gap.", "Doping only moves the Fermi level in the static crystal's bands, which is crude at 10²¹ per cm³. Phonon drag and polarons are left out, and whether the crystal can be so doped or so heated isn't calculated.", "The remaining notes are on the crystal's structure and ground state.", "The measured crystal that matches it was made under high pressure, and may be only metastable at normal pressure.", "The gap in r²SCAN is typically 20 to 30% too narrow, by our tests."], "values": {"net_doping_per_cm3": [1e+18, 1e+19, 1e+20, 1e+21], "seebeck_coefficient_microvolt_per_K": {"300 K": [640, 441, 244, 51], "600 K": [687, 488, 289, 85], "900 K": [713, 514, 315, 114]}, "seebeck_coefficient_with_scattering_by_density_of_states_microvolt_per_K": {"300 K": [638, 440, 248, 75], "600 K": [702, 504, 305, 96], "900 K": [720, 522, 322, 109]}, "seebeck_coefficient_by_axis_microvolt_per_K": {"best conducting": {"300 K": [648, 449, 252, 53], "600 K": [690, 492, 292, 82], "900 K": [710, 511, 312, 103]}, "second": {"300 K": [624, 426, 228, 42], "600 K": [677, 478, 280, 85], "900 K": [713, 515, 317, 129]}, "third": {"300 K": [626, 428, 230, 51], "600 K": [687, 488, 290, 108], "900 K": [734, 535, 338, 154]}}, "conductivity_over_relaxation_time_1e18_per_ohm_m_s": {"300 K": [0.015, 0.15, 1.4, 11], "600 K": [0.012, 0.12, 1.2, 10], "900 K": [0.011, 0.11, 1.1, 9.5]}, "conductivity_over_relaxation_time_by_axis_1e18_per_ohm_m_s": {"best conducting": {"300 K": [0.029, 0.28, 2.8, 24], "600 K": [0.025, 0.25, 2.5, 22], "900 K": [0.023, 0.23, 2.2, 19]}, "second": {"300 K": [0.011, 0.11, 1.1, 7.0], "600 K": [0.0085, 0.085, 0.83, 6.5], "900 K": [0.0074, 0.074, 0.73, 6.2]}, "third": {"300 K": [0.0042, 0.041, 0.39, 2.7], "600 K": [0.0033, 0.033, 0.32, 2.7], "900 K": [0.003, 0.03, 0.3, 2.9]}}, "fermi_level_below_the_valence_band_top_eV": {"300 K": [-0.14, -0.08, -0.01, 0.1], "600 K": [-0.32, -0.2, -0.08, 0.1], "900 K": [-0.51, -0.33, -0.15, 0.09]}, "conductivity_mass_in_electron_masses": {"300 K": [1.9, 1.9, 2.0, 2.5], "600 K": [2.3, 2.3, 2.3, 2.7], "900 K": [2.6, 2.6, 2.6, 3.0]}, "seebeck_mass_in_electron_masses": {"300 K": [3.1, 3.1, 3.0, 1.7], "600 K": [2.2, 2.2, 2.2, 1.5], "900 K": [1.8, 1.8, 1.8, 1.4]}, "highest_power_factor_over_relaxation_time_1e10_W_per_m_K2_s": {"300 K": 9.5, "600 K": 13, "900 K": 16}, "doping_at_that_power_factor_per_cm3": {"300 K": 2e+20, "600 K": 3e+20, "900 K": 4e+20}, "seebeck_coefficient_at_that_power_factor_microvolt_per_K": {"300 K": 179, "600 K": 188, "900 K": 188}, "gap_of_these_bands_eV": 3.49}, "structure": {"cell": {"a": 18.14, "b": 5.618, "c": 11.549, "beta": 128.45}, "sites": [["Sr", "4i", 0.1443, 0, 0.4064], ["Sr", "4i", 0.1598, 0, 0.9018], ["Sr", "4i", 0.3512, 0, 0.8455], ["Mg", "2a", 0, 0, 0], ["Mg", "4h", 0, 0.2441, 0.5], ["Mg", "4i", 0.2783, 0, 0.2901], ["Mg", "4i", 0.4844, 0, 0.2207], ["H", "4i", 0.0931, 0, 0.5771], ["H", "4i", 0.1291, 0, 0.1684], ["H", "4i", 0.3503, 0, 0.0763], ["H", "4i", 0.3849, 0, 0.6708], ["H", "4i", 0.4122, 0, 0.4231], ["H", "8j", 0.0124, 0.2264, 0.6789], ["H", "8j", 0.0263, 0.2535, 0.9162], ["H", "8j", 0.2452, 0.2588, 0.6193], ["H", "8j", 0.2483, 0.2662, 0.8537]], "relaxed_in": "r²SCAN", "starting_structure": "a calculated one from the Materials Project"}, "ground_state": {"method": "r²SCAN", "program": "dft", "energy_above_hull_meV_per_atom": 3, "magnetic_order": "none"}, "notes_on_the_results": {"notes": ["The bands have a gap of 3.49 eV, against a gap of 3.49 eV without spin–orbit coupling.", "Within 0.3 eV of their top, the valence bands have maxima at a point near k = (0.83, 0.42, −0.75) (2 valleys). Here k is in the reciprocal axes of the conventional cell. Valleys with a barrier of under 15 meV between them count as one. Where two bands cross, the interpolation can make the crossing look like a valley.", "The sums count the calculated bands' states within 1.2 eV of the band edges, with BoltzTraP2's limit on the Fermi function's argument (fd._FD_XMAX) set to 60. For the second set, our script finds the mean squared velocity at each energy in bins of 0.005 meV, on up to eight randomly shifted k-meshes.", "BoltzTraP2 interpolated the bands from 1,301 k-points that symmetry leaves distinct, and misses further points near the edges by about 1 meV. The crystal's lattice planes lie up to 9.0 Å apart, so each k-point near a band edge was put on a line of 16 across the zone, at right angles to those planes. As a check, the sums were repeated with lines of half as many, and with a Fourier series that is smoother from one line to the next, each time with other random shifts. That changes the given tables of Seebeck coefficients and conductivities by 1% or less, with a coefficient's size taken as at least 86 μV/K and at most 500."]}, "run_times": {"this_property": ["r²SCAN+SOC single point with band energies, 3 runs (39 atoms, 24 k-points): from 38 s (bands at 28 k-points) to 3.5 min (bands at 171 k-points) on 16 vCPUs (Intel Xeon), summing to 7.0 min.", "r²SCAN+SOC single point with band energies, 5 runs (39 atoms, 24 k-points): from 2.3 min (bands at 194 k-points) to 5.6 min (bands at 193 k-points) on 16 vCPUs (Intel Xeon), summing to 16 min.", "BoltzTraP2, band interpolation and Boltzmann transport, 3 runs (39 atoms, 14 bands): from 32 s (658 irreducible k-points) to 42 s (1,301 irreducible k-points) on 4 vCPUs (AMD EPYC), summing to 1.9 min.", "BoltzTraP2, band interpolation and search for valleys (39 atoms, 14 bands, 341 irreducible k-points): 2 s on 4 vCPUs (AMD EPYC).", "Together these used 6.4 vCPU-hours."]}}